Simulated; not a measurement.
{"formula": "Li2CuSb", "space_group": "F-43m", "property": "dielectric response", "method": {"name": "r²SCAN perturbation theory, at 0 K", "program": "dft"}, "notes": ["In our tests on crystals that have gaps under 1.5 eV and no Pb or Bi, the electronic permittivity was up to 40% off.", "Our six compounds of Cu had electronic permittivities 15 to 38% too high.", "The indices and the reflectance, at normal incidence, hold well below the gap and above the vibrations, and the polarisability is by Clausius and Mossotti's relation.", "Tensors have x along a and y in the plane of a and b, and a Born tensor is that of the atom at its site's listed position, with a row for each direction of the field. An element's sites are numbered in the structure's order.", "The listed frequencies are harmonic, at Γ and transverse, with each degenerate set given once. Stability away from Γ wasn't calculated.", "The static permittivity is for a cell that keeps its shape, so it leaves out any part from a piezoelectric strain.", "The values leave out spin–orbit coupling.", "The remaining notes are on the crystal's structure and ground state.", "A real form can lie above another if it is made at high pressure or temperature. DFT can also misrank two forms, as r²SCAN puts rutile above anatase, and hcp Co above bcc.", "With spin–orbit coupling a gap in r²SCAN is usually too narrow, so it needn't be nearer the real one than the gap without."], "caution": "Some of these results are doubtful; see the notes after them.", "values": {"static_permittivity": 22.1, "electronic_permittivity": 14.7, "ionic_permittivity": 7.46, "refractive_index": 3.83, "principal_refractive_indices": [3.828, 3.828, 3.828], "birefringence": 0.0, "reflectance_below_the_gap": 0.343, "electronic_polarisability_Å3_per_formula_unit": 12.2, "static_permittivity_tensor": [[22.1, 0, 0], [0, 22.1, 0], [0, 0, 22.1]], "electronic_permittivity_tensor": [[14.7, 0, 0], [0, 14.7, 0], [0, 0, 14.7]], "born_charges_e": [{"site": "Li1", "mean": 0.97}, {"site": "Li2", "mean": 1.31}, {"site": "Cu", "mean": 0.67}, {"site": "Sb", "mean": -2.95}], "infrared_active_frequencies_cm-1": [126, 242, 360], "permittivity_that_each_adds": [1.84, 5.53, 0.09], "other_optical_frequencies_cm-1": [], "highest_polar_longitudinal_frequency_cm-1": 362}, "structure": {"cell": {"a": 6.298}, "sites": [["Li", "4a", 0, 0, 0], ["Li", "4c", 0.25, 0.25, 0.25], ["Cu", "4b", 0.5, 0.5, 0.5], ["Sb", "4d", 0.75, 0.75, 0.75]], "relaxed_in": "r²SCAN", "starting_structure": "a calculated one from the Materials Project"}, "ground_state": {"method": "r²SCAN", "program": "dft", "energy_above_hull_meV_per_atom": 33, "magnetic_order": "none"}, "notes_on_the_results": {"notes": ["The k-mesh may be coarse for the vibrations. It wasn't refined further, since a small error in their forces would change the static permittivity by under 4%.", "The least direct gap is only 1.43 eV in r²SCAN, whose gaps are usually too narrow, so the electronic permittivity and the figures that grow with it may be too large. In our tests r²SCAN's ε∞ was 7% above measurement in GaAs, but 29% in Cu₂O, whose band edge has d states.", "Of the 7.46 that the ions add to the mean permittivity, 5.53 comes from the vibration at 242 cm⁻¹ (kinetic energy 94% Li) and 1.84 from that at 126 cm⁻¹ (66% Cu and 32% Sb). The polar vibrations' mean frequency, weighted by what each adds and taken over inverse squares, is 188 cm⁻¹.", "The lowest optical vibration's kinetic energy is 66% Cu and 32% Sb, and the highest one's 98% Li.", "The remaining notes are on the crystal's structure and ground state.", "Another structure of this formula, one built by analogy with a form of Li₂CuAs, in space group P6_3/mmc, lies 7 meV per atom below the crystal.", "Without spin–orbit coupling, a narrow gap in r²SCAN of a compound of Sb, Te, Hg or Tl can be too wide as well as too narrow."], "on_the_method": {"known_error": "In our tests against measurements, in r²SCAN, electronic permittivities over 5, in transition metals' compounds, were typically 16% too high (12 crystals), and static ones from 20 to 40 were 16% off (20, mostly measured at room temperature)."}}, "run_times": {"this_property": ["r²SCAN DFPT Γ-point phonons, permittivity and Born charges with their ground state (4 atoms, 7×7×7 k-mesh, 10×10×10 k-mesh for the density and further k-points of its own for the field's response): 34 s on 4 vCPUs (AMD EPYC)."]}}